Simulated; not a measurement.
{"formula": "TiPd3", "space_group": "P6_3/mmc", "property": "relaxed structure and ground state", "method": {"name": "PBE", "program": "dft", "in_general": "The crystal is relaxed with density functional theory in a plane-wave PAW code, using PBE, a GGA functional, with spin. DFT starts from a learned potential's guess (PET-MAD or PET-OMat) where that lies near the starting structure, and from the starting structure too where the guess goes far. A few collinear magnetic orders are tried wherever a moment survives, and the relaxation keeps the starting symmetry unless such an order lowers it. All this is at 0 K, for perfectly ordered crystals, without zero-point energy, spin–orbit coupling, a Hubbard U or long-range dispersion forces."}, "structure": {"cell": {"a": 5.551, "c": 9.065}, "sites": [["Ti", "2a", 0, 0, 0], ["Ti", "2c", "1/3", "2/3", 0.25], ["Pd", "6g", 0.5, 0, 0], ["Pd", "6h", 0.8336, 0.6672, 0.25]], "relaxed_in": "PBE", "starting_structure": "a calculated one from the Materials Project", "before_relaxation": {"space_group": "P6_3/mmc", "cell": {"a": 5.514, "c": 8.99}, "sites": [["Ti", "2a", 0, 0, 0], ["Ti", "2c", "1/3", "2/3", 0.25], ["Pd", "6g", 0.5, 0, 0], ["Pd", "6h", 0.8335, 0.667, 0.25]]}}, "values": {"volume_Å3_per_atom": 15.12, "density_g_per_cm3": 10.08, "formation_energy_eV_per_atom": -0.65, "band_gap_eV": 0.0, "magnetic_order": "none"}, "notes_on_the_results": {"notes": ["Relaxed TiPd₃: space group P6_3/mmc, 16 atoms in the primitive cell, 15.12 Å³ per atom, 10.08 g/cm³", "Neighbours: Ti1 has 12 Pd (6 at 2.77 and 6 at 2.78 Å) [cuboctahedron]. Ti2 has 12 Pd at 2.78 Å [anticuboctahedron]. Pd1 has 4 Ti at 2.78 Å and 8 Pd at 2.78 Å [cuboctahedron]. Pd2 has 8 Pd (2 at 2.77 and 6 at 2.78 Å) and 4 Ti (2 at 2.77 and 2 at 2.78 Å) [anticuboctahedron]. The shortest Ti–Ti distance is 3.93 Å.", "Formation energy: −0.650 eV per atom, from hcp Ti (space group P6_3/mmc) and fcc Pd (space group Fm-3m).", "Magnetism: no moments. No lower state came from starting with parallel spins.", "Band gap (PBE): none, so it is a metal. The density of states at the Fermi level, averaged over about 0.1 eV, is 0.34 per eV per atom."]}, "run_times": {"this_calculation": ["PBE single point, 5 runs (16 atoms): from 8 s (48 k-points, spin-polarised) to 17 s (486 k-points) on 4 vCPUs (AMD EPYC), summing to 59 s.", "PBE relaxation (16 atoms, 245 k-points, 5 steps): 11 s on 16 vCPUs (AMD EPYC).", "PBE single point with band energies (16 atoms, 245 k-points, bands at 95 k-points): 9 s on 16 vCPUs (AMD EPYC).", "Together these used 9.3 vCPU-minutes."]}}